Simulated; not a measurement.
{"series": "Guests as interstitials at the coincidence interface of tetragonal MoSi2(110) with TiN(001)", "what_changes": "the guest", "about": "These values are gathered from the members' own records, and the series may have further members that aren't given here. A pair of members is compared in the methods that have both. The methods disagree on it if two put it in opposite orders, each by more than any stated margin, and it's otherwise too close to tell if one is within that margin. Signs are counted likewise. A percentage is null where the mean size is within the margin. Agreement between methods doesn't show that they're right.", "quantities": [{"quantity": "segregation energy, in eV: the guest's lowest form at the interface less its lowest in the bulk, so negative where it's bound", "methods_and_checks": ["r²SCAN relaxations, from a learned potential's search, with the other methods as single points on those structures, scaled to their own lattices. They're at 0 K, with one guest in a small periodic cell. A guest is kept to its named sort of site, in the bulk too, though it may prefer another. In our tests on 6 cases at interfaces, twice the area moved the lowest segregation energy by 0.04 eV on average (8% of the mean size, and at most 0.11 eV), and the change in the work of separation by 0.07 eV on average (8% of the mean size, and at most 0.18 eV). Harder searches on other potentials found a form over 0.05 eV lower, in the bulk or at the interface, in none of 20 random cases, and on the faces in 4 of 20. None of those tests had a compound wire or SiO2. An added guest in a conducting compound has many forms. The perfect crystal's energy, from which a segregation energy counts, is corrected to a cell of 432 sites, by a method's own change there, or else by that of r²SCAN (or RPBE, for RPBE+D4). In MoSi2 and WSi2 a defect's energy can converge slowly with the cell's size. So a weak binding's sign may differ at a lower coverage. Too few measurements could be compared to pass or fail our segregation energies at interfaces. Against the only one, a loosely measured enthalpy at Al's interface with Al₂O₃, r²SCAN bound the guest too weakly, by 57% of the measured size."], "members": [{"member": "H as an interstitial", "r²SCAN": -1.04, "PBEsol": -0.98, "RPBE": -0.97}, {"member": "B as an interstitial", "r²SCAN": -2.63, "PBEsol": -2.55, "RPBE": -2.47}, {"member": "C as an interstitial", "r²SCAN": -3.55, "PBEsol": -3.16, "RPBE": -3.17}, {"member": "N as an interstitial", "r²SCAN": -3.94, "PBEsol": -3.41, "RPBE": -3.38}, {"member": "O as an interstitial", "note": "In PBEsol, at the interface, there's no value. Another form or spin state lies over 0.05 eV below r²SCAN's lowest there, in that method.", "r²SCAN": -3.51, "RPBE": -3.1}, {"member": "F as an interstitial", "r²SCAN": -4.02, "PBEsol": -3.92, "RPBE": -3.78}], "agreement": {"margin": 0.05, "all methods": {"on_each_member's_sign": {"agree": 6, "disagree": 0}, "on_each_pair's_order": {"agree": 14, "disagree": 0, "too_close_to_tell": 1}}, "RPBE against r²SCAN": {"on_each_member's_sign": {"agree": 6, "disagree": 0}, "on_each_pair's_order": {"agree": 14, "disagree": 0, "too_close_to_tell": 1}, "mean_difference": 0.303, "mean_absolute_difference_as_percent_of_the_mean_size": 9.7, "mean_absolute_difference_in_changes_between_members_as_percent_of_their_mean_size": 17.7}, "PBEsol against r²SCAN": {"on_each_member's_sign": {"agree": 5, "disagree": 0}, "on_each_pair's_order": {"agree": 10, "disagree": 0}, "mean_difference": 0.232, "mean_absolute_difference_as_percent_of_the_mean_size": 7.6, "mean_absolute_difference_in_changes_between_members_as_percent_of_their_mean_size": 17.2}}}, {"quantity": "change in the ideal work of separation, in eV for each guest, when the interface is parted into two free faces, with the guest on the face of the wire", "methods_and_checks": ["r²SCAN relaxations, from a learned potential's search, with the other methods as single points on those structures, scaled to their own lattices. They're at 0 K, with one guest in a small periodic cell. A guest is kept to its named sort of site, in the bulk too, though it may prefer another. In our tests on 6 cases at interfaces, twice the area moved the lowest segregation energy by 0.04 eV on average (8% of the mean size, and at most 0.11 eV), and the change in the work of separation by 0.07 eV on average (8% of the mean size, and at most 0.18 eV). Harder searches on other potentials found a form over 0.05 eV lower, in the bulk or at the interface, in none of 20 random cases, and on the faces in 4 of 20. None of those tests had a compound wire or SiO2. An added guest in a conducting compound has many forms. This sort missed its lab check, of the sign of a guest's effect on adhesion. With the guest in the lowest form that counted on either face, r²SCAN (in some cases r²SCAN+rVV10) had the right sign in 12 of 13 cases where it lowers a measured adhesion, and in 6 of 11 where it raises one (3 of 11 before we found values on oxides' faces unsound, and stopped counting them). With the guest kept on the wire's face those were 9 of 13 and 9 of 11. Most of the measurements are loose, and a bare face can be far more reactive than a real one."], "members": [{"member": "H as an interstitial", "r²SCAN": -0.5, "PBEsol": -0.41, "RPBE": -0.47}, {"member": "B as an interstitial", "r²SCAN": 1.04, "PBEsol": 1.14, "RPBE": 0.93}, {"member": "C as an interstitial", "r²SCAN": -0.66, "PBEsol": -0.65, "RPBE": -0.7}, {"member": "N as an interstitial", "r²SCAN": -0.66, "PBEsol": -0.67, "RPBE": -0.73}, {"member": "O as an interstitial", "note": "In PBEsol, at the interface, there's no value. Another form or spin state lies over 0.05 eV below r²SCAN's lowest there, in that method.", "r²SCAN": -1.15, "RPBE": -1.33}, {"member": "F as an interstitial", "r²SCAN": -2.22, "PBEsol": -2.35, "RPBE": -2.5}], "agreement": {"margin": 0.05, "all methods": {"on_each_member's_sign": {"agree": 6, "disagree": 0}, "on_each_pair's_order": {"agree": 14, "disagree": 0, "too_close_to_tell": 1}}, "RPBE against r²SCAN": {"on_each_member's_sign": {"agree": 6, "disagree": 0}, "on_each_pair's_order": {"agree": 14, "disagree": 0, "too_close_to_tell": 1}, "mean_difference": -0.108, "mean_absolute_difference_as_percent_of_the_mean_size": 11.4, "mean_absolute_difference_in_changes_between_members_as_percent_of_their_mean_size": 11.0}, "PBEsol against r²SCAN": {"on_each_member's_sign": {"agree": 5, "disagree": 0}, "on_each_pair's_order": {"agree": 9, "disagree": 0, "too_close_to_tell": 1}, "mean_difference": 0.012, "mean_absolute_difference_as_percent_of_the_mean_size": 6.7, "mean_absolute_difference_in_changes_between_members_as_percent_of_their_mean_size": 8.4}}}, {"quantity": "change in the ideal work of separation, in eV for each guest, when the interface is parted into two free faces, with the guest on the face of the other material", "methods_and_checks": ["r²SCAN relaxations, from a learned potential's search, with the other methods as single points on those structures, scaled to their own lattices. They're at 0 K, with one guest in a small periodic cell. A guest is kept to its named sort of site, in the bulk too, though it may prefer another. In our tests on 6 cases at interfaces, twice the area moved the lowest segregation energy by 0.04 eV on average (8% of the mean size, and at most 0.11 eV), and the change in the work of separation by 0.07 eV on average (8% of the mean size, and at most 0.18 eV). Harder searches on other potentials found a form over 0.05 eV lower, in the bulk or at the interface, in none of 20 random cases, and on the faces in 4 of 20. None of those tests had a compound wire or SiO2. An added guest in a conducting compound has many forms. This sort missed its lab check, of the sign of a guest's effect on adhesion. With the guest in the lowest form that counted on either face, r²SCAN (in some cases r²SCAN+rVV10) had the right sign in 12 of 13 cases where it lowers a measured adhesion, and in 6 of 11 where it raises one (3 of 11 before we found values on oxides' faces unsound, and stopped counting them). With the guest kept on the wire's face those were 9 of 13 and 9 of 11. Most of the measurements are loose, and a bare face can be far more reactive than a real one."], "members": [{"member": "H as an interstitial", "r²SCAN": 0.03, "PBEsol": 0.4, "RPBE": 0.13}, {"member": "B as an interstitial", "r²SCAN": 2.33, "PBEsol": 2.49, "RPBE": 2.3}, {"member": "C as an interstitial", "r²SCAN": 1.44, "PBEsol": 1.4, "RPBE": 1.35}, {"member": "N as an interstitial", "r²SCAN": 1.97, "PBEsol": 1.75, "RPBE": 1.6}, {"member": "O as an interstitial", "note": "In PBEsol, at the interface, there's no value. Another form or spin state lies over 0.05 eV below r²SCAN's lowest there, in that method.", "r²SCAN": -0.86, "RPBE": -1.15}, {"member": "F as an interstitial", "r²SCAN": -2.88, "PBEsol": -2.76, "RPBE": -3.04}], "agreement": {"margin": 0.05, "all methods": {"on_each_member's_sign": {"agree": 5, "disagree": 0, "too_close_to_tell": 1}, "on_each_pair's_order": {"agree": 15, "disagree": 0}}, "RPBE against r²SCAN": {"on_each_member's_sign": {"agree": 5, "disagree": 0, "too_close_to_tell": 1}, "on_each_pair's_order": {"agree": 15, "disagree": 0}, "mean_difference": -0.14, "mean_absolute_difference_as_percent_of_the_mean_size": 10.9, "mean_absolute_difference_in_changes_between_members_as_percent_of_their_mean_size": 8.9}, "PBEsol against r²SCAN": {"on_each_member's_sign": {"agree": 4, "disagree": 0, "too_close_to_tell": 1}, "on_each_pair's_order": {"agree": 10, "disagree": 0}, "mean_difference": 0.078, "mean_absolute_difference_as_percent_of_the_mean_size": 10.5, "mean_absolute_difference_in_changes_between_members_as_percent_of_their_mean_size": 11.2}}}]}